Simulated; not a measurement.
{"formula": "CaInMo2O8", "space_group": "I-4", "property": "refractive index and optical absorption", "method": {"name": "r²SCAN+U by independent particles, moved to HSE06's gap, without excitons, local fields, phonons or spin–orbit coupling", "program": "dft", "known_error": "We have no test on magnets, and in our tests on 54 other crystals with direct gaps over 1.2 eV, it missed the refractive index measured below the gap by 3% on average."}, "notes": ["In a magnet one shift for all transitions is crude, and those within an ion's own shell, which colour many such crystals, are missing.", "Spin–orbit coupling, which is left out, may change the gap and this spectrum.", "The onsets share the error of HSE06's gap. In our one test on a magnet of a 4d or 5d metal HSE06's gap was about 2 eV wider than the measured one, and in 44 magnetic insulators of 3d metals it missed by 0.7 eV on average.", "The remaining notes are on the crystal's structure and ground state.", "The gap in r²SCAN+U may be too narrow, but a U on Mo or W can also open a gap in a crystal that is really a metal.", "r²SCAN+U can choose the wrong magnetic order, or give one to a crystal that really has none.", "A U can give moments to a compound with one d electron that really has none, as it does the metal SrVO₃, and VO₂, whose ions really pair."], "caution": "Some of these results are doubtful; see the notes after them.", "values": {"refractive_index_at_long_wavelengths": 2.33, "electronic_permittivity": 5.41, "refractive_index_at_589_nm": 2.25, "refractive_index_at_589_nm_by_polarisation": {"across c": 1.98, "along c": 2.71}, "birefringence_at_long_wavelengths": 0.136, "birefringence_at_589_nm": 0.726, "abbe_number": null, "onset_of_direct_absorption_at_1_per_μm_eV": 1.81, "onset_above_band_gap_eV": 0.01, "onset_of_direct_absorption_at_10_per_μm_eV": 1.94, "direct_absorption_at_589_nm_per_μm": 7.8, "efficiency_of_an_ideal_solar_cell_0.5_μm_thick_by_direct_absorption_percent": 21.2}, "structure": {"cell": {"a": 5.094, "c": 11.222}, "sites": [["Ca", "2a", 0, 0, 0], ["In", "2c", 0, 0.5, 0.25], ["Mo", "2b", 0, 0, 0.5], ["Mo", "2d", 0, 0.5, 0.75], ["O", "8g", 0.1682, 0.2413, 0.4142], ["O", "8g", 0.186, 0.7572, 0.8302]], "relaxed_in": "r²SCAN+U (U = 2.7 eV on Mo)", "starting_structure": "a calculated one from the Alexandria database"}, "ground_state": {"method": "r²SCAN+U", "program": "dft", "energy_above_hull_meV_per_atom": 60, "magnetic_order": "antiferromagnetic"}, "notes_on_the_results": {"notes": ["Every transition is moved up by 0.25 eV, which makes the least direct gap 1.81 eV, as in HSE06. That is also its band gap, to within 0.02 eV.", "The transition across r²SCAN+U's least direct gap is weak: its Kane energy 2|p|²/m is 0.27 eV, as a mean over polarisations (0.40 across c and 0.01 along c). That is summed over the 2 transitions within about 0.03 eV of the lowest. The first transition at that point whose mean Kane energy is 1 eV or more lies 2.66 eV higher.", "Some polarisation reaches 1 per μm at 1.81 eV, and at 1.93 eV all of them do, a spread of 0.12 eV. By axis, it is first reached at 1.81 eV across c and 1.93 eV along c.", "Up to 9 eV, the mean ε₂, smoothed by 0.1 eV, has peaks of 2.4 at 2.0 eV, 0.86 at 2.9 eV, 5.4 at 5.0 eV and 6.9 at 8.2 eV.", "Light of 589 nm lies above the direct gap, so the index there is the real part of a complex one, which we haven't tested and which can change fast with the wavelength. The mean index doesn't rise from 656 nm to 486, where it is 2.73 and 2.30, so it has no Abbe number.", "Sunlight (AM1.5G) offers 19.6 mA/cm² above the band gap of 1.80 eV, of which a film 500 nm thick on a mirror, with no reflection at its front, absorbs 15.4. With only the radiative loss of a perfect absorber with that gap, a film's efficiency would be 21.2%.", "The order of its spins splits polarisations that the given structure makes alike, so the spread of the onsets is unsure, and the birefringence may owe something to that order.", "HSE06 can hold up moments and open a false gap in a compound of a 4d or 5d metal that is really a metal, as many ruthenates and molybdates are."]}, "run_times": {"this_property": ["HSE06 single point with band energies, 2 runs (24 atoms, 3×3×3 k-mesh, bands at 10 k-points, spin-polarised): 87 s to 1.8 min each on 16 vCPUs (AMD EPYC).", "PBEsol+U single point, 2 runs (24 atoms, 8 k-points, spin-polarised): 11 to 12 s each on 4 vCPUs (AMD EPYC).", "PBEsol+U search for the lowest filling of the orbitals (24 atoms, 8 k-points, spin-polarised, light settings): 29 s on 4 vCPUs (AMD EPYC).", "r²SCAN+U single point with independent-particle optics (24 atoms, 128 k-points, 64-point k-mesh for the optics, 195 bands, k·p interpolation between the k-points, spin-polarised): 1.9 min on 16 vCPUs (AMD EPYC).", "r²SCAN+U single point with independent-particle optics (24 atoms, 128 k-points, 1 k-point for the optics, 64 empty bands, spin-polarised): 54 s on 16 vCPUs (AMD EPYC).", "Together these used 99 vCPU-minutes."]}}